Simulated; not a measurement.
{"formula": "Pt2Cu3", "space_group": "R-3m", "property": "orbital make-up of the electronic states", "method": {"name": "r²SCAN, with Löwdin's projections of the states", "program": "our DFT code", "known_error": "In our tests on 61 crystals, our DFT code and VASP agreed within 0.05 eV on a centre and 1 point on a share nine times in ten, but another choice of orbitals often changes a share by 10 to 60% of itself, and typically moves a centre by 0.1 eV, or by 0.3 for an early metal's d and 0.7 for a metal's p."}, "notes": ["Our DFT code projects the states on free atoms' orbitals, made orthogonal by Löwdin's method, and our own script averages over energy, so counts and shares are approximate.", "A shell's centre is the mean energy of the middle 80% of its filled states, over all its element's atoms, and its marks are the means around their 10% and 90% points. Its count includes its share of the bonds, so a formally empty shell has one too.", "Energies are from the Fermi level, and states are counted down to −12 eV. A shell may have gaps between its marks, so its centre is a mean and needn't be a level. Weight in a distant band can pull a mark far out, and the centre too.", "Densities of states are of both spins, and are converged to about 5%, except beside narrow peaks and in dips. Those at the Fermi level are averaged over about 0.1 eV, so beside a steep edge they take in its tail.", "The rest of the states lies in shells that aren't named, such as most elements' outer s, or in no orbital, as between the atoms. Most metals' empty p shells aren't projected on, so their neighbours' counts and shares take in part of that weight.", "These states are calculated without spin–orbit coupling, which would split Pt 5d."], "caution": "The crystal's structure or ground state is in some doubt; see the notes after the results.", "values": {"filled_shells": {"Pt 5d": {"electrons_per_atom": 9.1, "centre_eV": -3.62, "lower_mark_eV": -6.2, "upper_mark_eV": -0.9}, "Cu 3d": {"electrons_per_atom": 9.8, "centre_eV": -2.56, "lower_mark_eV": -4.2, "upper_mark_eV": -1.3}}, "states_at_the_fermi_level_per_eV_per_atom": 0.36, "mean_states_per_eV_per_atom_in_ranges_from_the_fermi_level": {"−1.5 to 0 eV": 1.13, "−0.3 to 0 eV": 0.37, "0 to 0.3 eV": 0.36, "0 to 1.5 eV": 0.33}, "shares_at_the_fermi_level_percent": {"Pt 5d": 53, "Cu 3d": 18, "the rest": 29}, "states_at_the_fermi_level_per_eV_per_atom_of_its_element": {"Pt 5d": 0.49, "Cu 3d": 0.11}}, "structure": {"cell": {"a": 2.694, "c": 31.649}, "sites": [["Pt", "6c", 0, 0, 0.4011], ["Cu", "3a", 0, 0, 0], ["Cu", "6c", 0, 0, 0.1973]], "relaxed_in": "r²SCAN", "starting_structure": "a calculated one from the Alexandria database"}, "ground_state": {"method": "r²SCAN", "program": "our DFT code", "energy_above_hull_meV_per_atom": 33, "magnetic_order": "none"}, "notes_on_the_results": {"notes": ["Within 1.5 eV of the Fermi level the density of states, per eV and atom and averaged over about 0.1 eV, is highest (2.42) at the lower end of that range. Within 1.5 eV of the Fermi level it is lowest (0.30) at +1.20 eV.", "The remaining notes are on the crystal's structure and ground state.", "Learned potentials relaxed some other structures of this formula and put them higher, and DFT didn't calculate them, so one may still be lower."]}, "run_times": {"this_property": ["Our DFT code, r²SCAN single point with density of states (5 atoms, 15×15×15 k-mesh, 28×28×28 k-mesh for the density of states): 33 s on 16 vCPUs (AMD EPYC)."]}}